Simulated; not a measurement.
{"formula": "C9H10N4O2S", "space_group": "P-1", "property": "spin–orbit splittings at the band edges", "method": {"name": "r²SCAN with spin–orbit coupling", "program": "dft", "known_error": "In our tests on 11 semiconductors with no atom heavier than tellurium, r²SCAN's split-off energies were typically 5% under the measured ones (in Carrier and Wei, arXiv:cond-mat/0403409), while its gaps are usually too narrow, and its spin splittings have had only one test against measurement (Sakano et al., arXiv:1205.3005)."}, "notes": ["The bands, and so the gap, were made self-consistent with spin–orbit coupling, with no atom moved.", "The crystal has an inversion, which with time reversal keeps every level twofold, so no band's spins are split.", "Coordinates of k are in the reciprocal axes of the conventional cell.", "The remaining notes are on the crystal's structure and ground state.", "In a crystal of molecules, the gap in r²SCAN+rVV10 was typically 35 to 45% narrower than by G₀W₀ in our tests."], "structure": {"cell": {"a": 6.394, "b": 8.754, "c": 9.392, "alpha": 72.75, "beta": 78.12, "gamma": 82.7}, "sites": [["C", "2i", 0.0658, 0.156, 0.1773], ["C", "2i", 0.0989, 0.9149, 0.8601], ["C", "2i", 0.1291, 0.8985, 0.3545], ["C", "2i", 0.1331, 0.0792, 0.785], ["C", "2i", 0.1454, 0.6054, 0.566], ["C", "2i", 0.1985, 0.6445, 0.0418], ["C", "2i", 0.2279, 0.8232, 0.9698], ["C", "2i", 0.3467, 0.1185, 0.3315], ["C", "2i", 0.3434, 0.5768, 0.148], ["H", "2i", -0.0269, 0.6262, 0.5973], ["H", "2i", 0.0333, 0.6242, 0.0987], ["H", "2i", 0.1862, 0.5399, 0.481], ["H", "2i", 0.2267, 0.5794, 0.9559], ["H", "2i", 0.2156, 0.5422, 0.6655], ["H", "2i", 0.3069, 0.2689, 0.749], ["H", "2i", 0.2887, 0.1393, 0.4425], ["H", "2i", 0.3728, 0.0987, 0.8916], ["H", "2i", 0.3833, 0.2319, 0.2481], ["H", "2i", 0.4897, 0.0365, 0.3356], ["O", "2i", 0.1123, 0.296, 0.1257], ["O", "2i", 0.3642, 0.8832, 0.0085], ["N", "2i", 0.0198, 0.1688, 0.6776], ["N", "2i", 0.1823, 0.0515, 0.2857], ["N", "2i", 0.2802, 0.1559, 0.813], ["N", "2i", 0.4598, 0.5235, 0.2321], ["S", "2i", 0.2706, 0.7918, 0.498]], "relaxed_in": "r²SCAN+rVV10", "starting_structure": "a measured one from the Crystallography Open Database"}, "values": {"r²SCAN_gap_without_the_coupling_eV": 3.11, "r²SCAN_gap_with_the_coupling_eV": 3.11, "valence_top_at": "near k = (0.38, −0.42, 0.04)", "conduction_bottom_at": "zone-boundary point k = (0.5, 0.5, 0.5)", "valence_spin_splitting_meV": 0, "valence_spin_splitting_coefficient_α_eV_Å": 0, "conduction_spin_splitting_meV": 0, "conduction_spin_splitting_coefficient_α_eV_Å": 0}, "ground_state": {"method": "r²SCAN+rVV10", "program": "dft", "energy_above_hull_meV_per_atom": 201, "magnetic_order": "none"}, "notes_on_the_results": {"notes": ["Without the coupling, neither edge is a threefold level that lies clear of the other bands, so no split-off energy is given.", "The remaining notes are on the crystal's structure and ground state.", "Its volume ends 6% smaller than in the measured structure from which it began. The calculation leaves out thermal and zero-point expansion."]}, "run_times": {"this_property": ["r²SCAN single point, 2 runs (52 atoms): 11 s (24 k-points) and 28 s (90 k-points) on 16 vCPUs (Intel Xeon).", "r²SCAN single point with band energies, 3 runs (52 atoms, 24 k-points): from 11 s (bands at 15 k-points) to 22 s (bands at 86 k-points) on 16 vCPUs (Intel Xeon), summing to 51 s.", "r²SCAN+SOC single point with band energies (52 atoms, 24 k-points, with a search for the band edges over many further k-points): 34 s on 16 vCPUs (Intel Xeon).", "Together these used 33 vCPU-minutes."]}}